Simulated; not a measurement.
{"formula": "MnAmO3", "space_group": "Pnma", "property": "Bader charges", "method": {"name": "r²SCAN+U (U = 1.7 eV on Mn), with Bader's analysis of the density", "program": "our DFT code", "known_error": "In our tests on over 100 crystals, our DFT code's and VASP's mean charges of an element differed by 0.01 e in the median, and by about 0.3 e at most, in perchlorates, where our DFT code's match a calculation with all the electrons."}, "notes": ["A Bader charge is not an oxidation state: in a salt it's usually smaller, and in an alloy it also counts how the atoms share the space.", "Our own script averages the atoms' charges, and gives any maximum of the density on a bond between two like atoms of a non-metal or metalloid to those atoms.", "Electrons between the atoms, as in an electride, count as an atom's unless the density has a maximum there.", "The values leave out spin–orbit coupling.", "The remaining notes are on the crystal's structure and ground state.", "Nearly all the compounds of Am from which the hull is built are copies of like elements' compounds, so a missing competing phase is likelier than usual.", "A partly filled 5f shell has several states in r²SCAN, and a calculation can end in one that is up to 0.1 eV per atom above the lowest, with another gap and another ranking of the magnetic orders. An order of the 5f electrons can distort a crystal far more here than it really does: in our tests it strained a cubic one by 3.5%. In our tests against measurement, r²SCAN bound trivalent americium too weakly, by about 0.8 eV for each Am atom, and tetravalent by 0.4. So it can make americium divalent where it really isn't.", "The ground state's moments on americium are the spins alone, without the orbital moments that spin–orbit coupling brings. In trivalent americium, the usual kind, the orbital moment cancels the spin, so americium may really have no moment.", "r²SCAN puts the filled 5f levels of americium too high and the empty ones too low, which can close a gap, and then makes its magnetic order unreliable.", "r²SCAN+U can choose the wrong magnetic order, or give one to a crystal that really has none."], "caution": "The crystal's structure or ground state is in some doubt; see the notes after the results.", "values": {"mean_charges_e": {"Mn": 1.79, "Am": 2.1, "O": -1.3}, "mean_basin_volumes_Å3": {"Mn": 7.7, "Am": 16.7, "O": 11.8}}, "structure": {"cell": {"a": 5.845, "b": 7.555, "c": 5.413}, "sites": [["Mn", "4a", 0, 0, 0], ["Am", "4c", 0.0648, 0.25, 0.4924], ["O", "4c", 0.4742, 0.25, 0.5866], ["O", "8d", 0.1731, 0.5403, 0.704]], "relaxed_in": "r²SCAN+U (U = 1.7 eV on Mn)", "starting_structure": "a guess, made by putting other elements into another crystal's structure, with its cell estimated from like compounds, by learned potentials and a fit to DFT's volumes"}, "ground_state": {"method": "r²SCAN+U", "program": "our DFT code", "energy_above_hull_meV_per_atom": 14, "magnetic_order": "ferrimagnetic", "kind_of_order_is_decided_in_this_method": false}, "notes_on_the_results": {"notes": ["The remaining notes are on the crystal's structure and ground state.", "The crystal's relaxation began in space group P2_1/c with 20 atoms in the primitive cell, and ended within 0.03 Å of the higher symmetry of space group Pnma.", "The crystal comes out as a metal with its U, which suits insulators: a U favours moments, and an order of charges or orbitals that would open a gap can be missed.", "Spin–orbit coupling takes the ground state's density of states at the Fermi level from 0.07 to 0.23 per eV per atom."]}, "run_times": {"this_property": ["Our DFT code, r²SCAN+U single point with Bader charges (20 atoms, 392 k-points, spin-polarised): 3.1 min on 16 vCPUs (Intel Xeon)."]}}